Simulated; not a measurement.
{"formula": "La2PdPtSi4", "space_group": "Amm2", "property": "electric field gradients and quadrupole couplings", "method": {"name": "r²SCAN", "program": "our DFT code", "known_error": "These runs use's own PAW data, which differ from the ground state's."}, "notes": ["The gradients are for atoms at rest. Vzz is the tensor's principal value of largest size. A coupling is the size of eQVzz/h, for the isotope's tabulated quadrupole moment Q (Stone, IAEA, INDC(NDS)-0833, 2021). A site's number counts its element's sites in the structure's order.", "Spin–orbit coupling is left out, which can move the gradients at and beside Pt. In our tests it moved some heavy elements' by next to nothing, and Bi's in Bi₂Se₃ by over half.", "We haven't compared a gradient at Pt with measurement, so the known error doesn't cover it."], "caution": "Some of these results are doubtful; see the notes after them.", "structure": {"cell": {"a": 4.257, "b": 4.355, "c": 16.999}, "sites": [["La", "2a", 0, 0, 0], ["La", "2b", 0.5, 0, 0.2113], ["Pd", "2a", 0, 0, 0.7854], ["Pt", "2b", 0.5, 0, 0.4247], ["Si", "2a", 0, 0, 0.3545], ["Si", "2a", 0, 0, 0.6405], ["Si", "2b", 0.5, 0, 0.5682], ["Si", "2b", 0.5, 0, 0.856]], "relaxed_in": "r²SCAN", "starting_structure": "a calculated one from the Open Quantum Materials Database"}, "values": {"sites": {"La1": {"Vzz_1e21_V_per_m2": 4.52, "asymmetry": 0.09, "isotope": "139La", "quadrupole_coupling_size_MHz": 22.5, "highest_NQR_line_MHz": 4.82}, "La2": {"Vzz_1e21_V_per_m2": 3.63, "asymmetry": 0.45, "isotope": "139La", "quadrupole_coupling_size_MHz": 18.1, "highest_NQR_line_MHz": 3.79}, "Pd": {"Vzz_1e21_V_per_m2": 2.37, "asymmetry": 0.9, "isotope": "105Pd", "quadrupole_coupling_size_MHz": 37.9, "highest_NQR_line_MHz": 10.2}, "Pt": {"Vzz_1e21_V_per_m2": 5.03, "asymmetry": 0.11, "Vzz_axis": "along b"}, "Si1": {"Vzz_1e21_V_per_m2": -3.77, "asymmetry": 0.59}, "Si2": {"Vzz_1e21_V_per_m2": 3.42, "asymmetry": 0.1}, "Si3": {"Vzz_1e21_V_per_m2": 2.96, "asymmetry": 0.01}, "Si4": {"Vzz_1e21_V_per_m2": -3.72, "asymmetry": 0.07}}}, "ground_state": {"method": "r²SCAN", "program": "our DFT code", "energy_above_hull_meV_per_atom": 11, "magnetic_order": "none"}, "notes_on_the_results": {"notes": ["By Löwdin's projections in our DFT code, Pt's d orbitals hold 8.90 electrons, and dxy + dx²−y² − (dxz + dyz)/2 − dz² is +0.04, with z along the axis of Vzz. These counts move charge from anions to cations, so they compare only between sites with like neighbours, and to about 0.03 electron. A positive imbalance makes Vzz more positive, but uneven p orbitals, which aren't counted, often outweigh it.", "The gradient at Pd and Pt is what is left of large parts that cancel. In our repeats of gradients over 0.3 × 10²¹ V/m² that passed our other checks, our DFT code's and VASP's sizes differed by over a quarter at 3 of 36 sites of Pd.", "At La1, La2, Pd, Si1, Si2, Si3 and Si4, a coarser mesh of k-points may change the gradient by up to a quarter, or by 0.04 × 10²¹ V/m² where it is small.", "Where the asymmetry is near 1, Vzz's sign and axis say little."]}, "run_times": {"this_property": ["Our DFT code, r²SCAN single point with electric field gradients (8 atoms, 2,560 k-points): 4.5 min on 4 vCPUs (Intel Xeon).", "Our DFT code, r²SCAN single point with electric field gradients on a coarser k-mesh as a check (8 atoms, 1,200 k-points): 96 s on 4 vCPUs (Intel Xeon).", "Our DFT code, r²SCAN single point (8 atoms, 512 k-points): 32 s on 4 vCPUs (AMD EPYC).", "Together these used 27 vCPU-minutes."]}}